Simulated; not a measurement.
{"formula": "Fe2SiO4", "space_group": "Pnma", "property": "relaxed structure and ground state", "method": {"name": "AM05", "program": "VASP 6.6.1", "in_general": "The crystal is relaxed with density functional theory in VASP, a plane-wave PAW code, using AM05, a GGA functional, with spin. DFT starts from a learned potential's guess (PET-MAD or PET-OMat) where that lies near the starting structure, and from the starting structure too where the guess goes far. A few collinear magnetic orders are tried wherever a moment survives, and the relaxation keeps the starting symmetry unless such an order lowers it. All this is at 0 K, for perfectly ordered crystals, without zero-point energy, spin–orbit coupling, a Hubbard U or long-range dispersion forces. VASP gives the energies, forces and stresses, and our own optimiser moves the atoms and the cell, with the stress corrected for the finite cutoff.", "caveats": ["The ground state's runs didn't search the filling of the open d or f shell, so a state of lower energy, perhaps with a gap, may have been missed."]}, "values": {"volume_Å3_per_atom": 10.35, "density_g_per_cm3": 4.67, "band_gap_eV": 0.0, "magnetic_order": "antiferromagnetic", "net_spin_moment_μB_per_formula_unit": 0.0, "largest_atomic_spin_moment_μB": 3.34}, "structure": {"cell": {"a": 9.946, "b": 5.815, "c": 5.011}, "sites": [["Fe", "4a", 0, 0, 0], ["Fe", "4c", 0.2392, 0.25, 0.4918], ["Si", "4c", 0.4093, 0.25, 0.9263], ["O", "4c", 0.0611, 0.25, 0.7112], ["O", "4c", 0.4105, 0.25, 0.2502], ["O", "8d", 0.1657, 0.5266, 0.2851]], "relaxed_in": "AM05", "starting_structure": "a measured one from the Crystallography Open Database", "before_relaxation": {"space_group": "Pnma", "cell": {"a": 10.471, "b": 6.086, "c": 4.818}, "sites": [["Fe", "4a", 0, 0, 0], ["Fe", "4c", 0.22, 0.25, 0.4853], ["Si", "4c", 0.4025, 0.25, 0.9292], ["O", "4c", 0.0471, 0.25, 0.7076], ["O", "4c", 0.4072, 0.25, 0.2687], ["O", "8d", 0.1637, 0.5383, 0.2884]]}}, "measured": ["Measured at 293 K: a = 10.471 Å, b = 6.086 Å and c = 4.818 Å (Smyth, American Mineralogist 60, 1092, 1975; COD 9000469). The relaxed volume is 5.6% smaller. In the measured cell, the relaxed fractional coordinates put every atom within 0.21 Å of its measured place."], "notes_on_the_results": {"notes": ["Relaxed Fe₂SiO₄: space group Pnma, 28 atoms in the primitive cell, 10.35 Å³ per atom, 4.67 g/cm³", "Neighbours: Fe1 has 6 O (2 at 2.11, 2 at 2.14 and 2 at 2.19 Å) [FeO₆ octahedron, angles 74 to 106°]. Fe2 has 6 O at 2.05 to 2.18 Å [FeO₆ octahedron, angles 73 to 104°]. Si has 4 O (1 at 1.62 and 3 at 1.66 Å) [SiO₄ tetrahedron, angles 103 to 115°]. O1 has 1 Si at 1.66 Å and 3 Fe (1 at 2.08 and 2 at 2.14 Å). O2 has 1 Si at 1.62 Å and 3 Fe (1 at 2.09 and 2 at 2.11 Å). O3 has 1 Si at 1.66 Å and 3 Fe (1 at 2.05, 1 at 2.18 and 1 at 2.19 Å). The shortest Fe–Si distance is 2.74 Å, Fe–Fe 2.91 Å and Si–Si 3.50 Å.", "Elemental O couldn't be calculated in AM05, so there is no formation energy.", "Magnetism: antiferromagnetic, with no net moment. Spins are parallel out to 2.97 Å, and opposed in all of the Fe1–Fe2 pairs at 3.72 Å and in all at 3.78 Å. The spins form alternating (001) layers, 2.5 Å apart. The moments within atomic spheres, whose radii are about 0.4 of each atom's shortest bond and so grow with it, are Fe1 ±3.23, Fe2 ±3.34, O1 ±0.04, O2 ±0.12, O3 ±0.03 μB.", "This is the lowest state found from 31 collinear starts. On the structure relaxed from parallel spins, rougher runs with fewer k-points give the states these energies in meV per Fe, by the share of pairs that are opposed: this order (none of Fe1–Fe1 at 2.95 Å, none of Fe1–Fe2 at 3.01 Å, all at 3.70 Å and all of Fe2–Fe2 at 3.87 Å), −36; none of Fe1–Fe1 at 2.95 Å, none of Fe1–Fe2 at 3.01 Å, half at 3.70 Å and half of Fe2–Fe2 at 3.87 Å, −26; parallel, 0; all of Fe1–Fe1 at 2.95 Å, half of Fe1–Fe2 at 3.01 Å, half at 3.70 Å and all of Fe2–Fe2 at 3.87 Å, +79. With each relaxed and with the full k-points, this state lies 42 meV per Fe below parallel spins. The list leaves out further states, from +2.9 up.", "Band gap (AM05): none, so it is a metal. The density of states at the Fermi level, averaged over about 0.1 eV, is 0.78 per eV per atom."]}, "run_times": {"this_calculation": ["The learned potential PET-OMat, first guess at the structure, which DFT may not use (28 atoms): 15 s on 4 vCPUs (AMD EPYC).", "VASP, AM05 single point, 35 runs: from 63 s (28 atoms, 48 k-points, light settings) to 34 min (28 atoms, 48 k-points, spin-polarised, light settings) on 32 vCPUs, summing to 4.5 h.", "The learned potential PET-OMat, finite-difference Hessian to precondition DFT's relaxation, 3 runs (28 atoms): 5 to 7 s each on 4 vCPUs (AMD EPYC), summing to 18 s.", "VASP, AM05 relaxation, 3 runs (28 atoms, 90 k-points, spin-polarised): from 22 min (4 steps) to 6.1 h (9 steps) on 32 vCPUs, summing to 7.0 h.", "VASP, AM05 single point with band energies (28 atoms, 180 k-points, bands at 149 k-points, spin-polarised): 38 min on 32 vCPUs (AMD EPYC).", "Together these used 388 vCPU-hours."]}}